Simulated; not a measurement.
{"material": "amorphous SiO₂/largely crystalline HfO₂ with an oxide layer of Ac, at 10.9×10¹⁴ cations/cm²", "family": "thinner and thicker dipole layers between amorphous silica and largely crystalline hafnia", "design": {"dopant": "Ac", "codopant": null, "share": 50, "cations": 12}, "added_cations_1e14_per_cm2": {"Ac": 10.88}, "method": "Learned potentials made this structure. NEP89 quenched the two films, and PET-MAD relaxed them, and then, with every mass set to 25 u, melted the middle of the stack at 5000 K, held it at 3200 K for 4.5 ps, cooled it to 1400 K in 9 ps and then to 100 K, and relaxed it. r²SCAN at 500 eV (PAW, Γ point, dipole correction) then relaxed it for up to 12 steps, towards 0.12 eV/Å. Atoms tagged 0 stayed where the potentials put them, and those tagged 2 moved as one body. The undoped stacks' and crystalline oxides' values were calculated beforehand in the DFT code, with the same PAW files. A threshold shift is the vacuum step of a blank, which is the same stack with a layer of HfO₂, less this stack's. The blank's layer has as many cations as this one. What HSE06 adds to the blank is taken from a blank with eight. No cell was tested for whether bonds still join the silica to the hafnia.", "check_against_measurements": "At this dose the method failed its check. With La, Al and Y, mean shifts from the blank were 0.37 V off, where predicting no shift gives 0.29, though the three came out in the measured order. From the stack with no layer, which wasn't the check's zero, they were 0.20 V off. The measured values were interpolated or scaled from other doses, and the other elements and quantities are unchecked at this one. No measured shift was compared for Ac.", "limits": "There is no silicon channel, gate metal or fixed charge, and the layer was put at the interface by hand. The potentials have no explicit long-range electrostatics. PET-MAD's energies favour large dipoles more than r²SCAN's do, so it probably exaggerates differences between layers. The slab's free faces can set its gap. The melt's height is fixed by an assumed volume for each oxide, which the added thickness mostly repeats.", "note": "This is one small glass. Its step scatters from glass to glass by 0.6 to 1.2 V, depending on the layer, so only the mean of many is a prediction. A state's shares are as the DFT code divides it among the atoms, and another division would give other shares.", "zero_of_the_shifts": "The blank only adds HfO₂ to HfO₂, which should shift nothing, yet its vacuum step lies 0.41 ± 0.05 V from that of the stack with no layer, for an unknown cause. So the zero of these shifts is unsure by about that much, and those from the blank were mostly more negative than the measured ones.", "threshold_shift_of_all_cells_V": {"mean": -0.761, "standard_error": 0.081, "cells": 127, "mean_from_the_stack_with_no_layer": -0.349}, "r2SCAN": {"vacuum_step_hafnia_less_silica_eV": -0.619, "slab_gap_eV": 4.154, "highest_filled_state_shares": {"O": 0.9, "Si": 0.0, "Hf": 0.01, "Ac": 0.09}, "lowest_empty_state_shares": {"O": 0.6, "Si": 0.06, "Hf": 0.15, "Ac": 0.19}, "threshold_shift_V": -0.839, "largest_force_left_eV_per_angstrom": 0.104, "dopants": {"Ac": {"effective_coordination_number": 5.88, "oxygen_bond_angstrom": 2.542, "share_of_its_oxygens_on_Si": 0.33, "share_of_its_oxygens_on_Hf": 0.56}}, "Si_O_Si_bridges": 42, "oxygens_on_one_Si": 12, "O_O_bonds": 0}, "structure_from_the_learned_potentials": {"cell_angstrom": [10.5, 10.5, 31.0], "elements": "O O O O O O O O O Si O O Si Si O Si Si Si O O O O O O O Si O O O O O Si O O O O O O O O O O Si Si Si O Si O O O Si O O O Si Si O O Si Si Si O Si O Si Si O O Si O Si Si O Hf O O O O O O O Hf Hf O O O Hf Hf O Hf O O O Hf Hf O Hf O O O Hf O O O O O O Hf O O O O Hf O O Hf O Hf Hf O O O O Hf O Hf O O O O O Hf O Hf Hf O Hf Hf O Hf O Hf O O Ac O Ac O O O Ac O Ac Ac Ac O Ac Ac O O O O O Ac O O O O Ac Ac Ac O O O", "tags": "100100010010101110101101110110001101111000110010000000101110111110110000222121121221112121122211111112121211212221111122122112111222221221222122111111111111111111111111111111", "positions_angstrom": [[2.718, 3.017, 9.881], [7.977, 2.748, 6.699], [0.426, 9.484, 7.281], [5.645, 0.678, 14.173], [2.584, 2.646, 5.571], [4.185, 0.449, 6.032], [9.515, 9.741, 5.094], [2.019, 5.49, 9.927], [2.039, 4.202, 7.598], [7.746, 1.691, 7.894], [1.4, 9.041, 11.433], [6.371, 1.012, 7.437], [2.985, 1.565, 9.186], [0.568, 9.525, 5.655], [5.846, 1.828, 11.55], [5.379, 5.566, 9.445], [7.176, 6.26, 13.903], [9.56, 9.828, 8.069], [6.129, 9.969, 10.196], [1.297, 8.131, 5.157], [8.502, 6.163, 9.946], [4.599, 1.392, 9.222], [8.597, 4.931, 5.457], [9.908, 7.554, 11.633], [7.364, 1.869, 9.497], [2.977, 4.391, 10.722], [0.085, 3.268, 6.069], [5.538, 6.212, 13.681], [5.764, 7.184, 9.632], [8.351, 9.051, 7.313], [9.152, 0.88, 7.899], [5.559, 10.349, 6.69], [2.385, 4.206, 12.21], [8.238, 2.137, 13.456], [2.138, 6.81, 7.333], [2.34, 0.556, 10.285], [9.825, 9.382, 9.613], [1.067, 4.925, 14.594], [7.729, 6.53, 12.412], [9.245, 4.48, 8.041], [2.243, 1.184, 7.724], [7.773, 6.522, 7.408], [9.023, 6.182, 11.482], [4.417, 10.136, 13.84], [9.147, 3.828, 6.533], [1.614, 5.299, 5.274], [1.9, 3.807, 13.738], [8.038, 7.598, 5.072], [1.598, 0.23, 5.322], [6.657, 4.666, 8.668], [1.607, 3.85, 6.079], [4.051, 5.562, 8.591], [10.165, 6.702, 6.437], [6.602, 9.758, 5.55], [5.957, 1.136, 10.126], [1.216, 6.734, 5.998], [9.618, 4.744, 11.868], [5.099, 8.714, 14.31], [5.252, 8.771, 9.446], [2.69, 1.112, 6.154], [4.536, 7.172, 14.56], [3.01, 7.124, 14.128], [10.274, 9.081, 11.168], [3.747, 8.788, 10.096], [2.82, 9.708, 11.062], [8.066, 5.465, 8.589], [4.633, 4.799, 10.782], [9.565, 10.26, 12.044], [8.619, 6.443, 6.036], [5.19, 9.317, 7.922], [2.451, 5.576, 8.346], [8.099, 9.102, 5.701], [5.492, 3.913, 24.111], [4.022, 7.414, 25.498], [2.727, 2.167, 25.873], [7.118, 9.156, 22.23], [5.169, 9.163, 25.924], [6.745, 3.929, 20.229], [9.186, 2.292, 21.592], [8.022, 3.915, 23.921], [6.924, 7.25, 20.113], [6.609, 5.663, 24.402], [1.358, 2.166, 24.398], [0.288, 0.382, 20.901], [6.578, 2.281, 22.247], [1.525, 2.161, 22.35], [1.359, 9.165, 24.396], [5.532, 5.739, 20.517], [10.42, 2.163, 25.925], [2.834, 8.203, 18.344], [6.714, 5.688, 22.262], [2.728, 9.168, 25.871], [2.726, 5.669, 25.872], [4.022, 0.413, 25.501], [8.07, 3.858, 21.833], [5.704, 1.67, 19.074], [5.119, 2.365, 20.839], [1.325, 4.272, 20.084], [9.106, 5.545, 21.215], [2.047, 6.478, 17.504], [0.149, 9.173, 19.702], [2.772, 7.415, 23.914], [4.307, 4.279, 21.317], [5.167, 5.663, 25.924], [1.762, 9.155, 22.294], [7.977, 5.666, 25.878], [8.365, 2.484, 18.095], [2.423, 0.468, 21.623], [0.242, 3.916, 24.112], [9.577, 8.685, 21.401], [0.243, 7.416, 24.111], [10.421, 9.165, 25.924], [9.273, 7.415, 25.504], [4.17, 7.275, 20.782], [3.045, 2.228, 20.421], [8.509, 0.532, 17.845], [8.169, 0.066, 19.921], [2.442, 7.397, 21.744], [4.021, 3.912, 25.502], [8.022, 0.415, 23.919], [2.333, 9.828, 19.66], [7.978, 2.167, 25.879], [8.024, 7.414, 23.92], [2.36, 3.865, 21.706], [1.624, 5.699, 22.287], [6.61, 2.165, 24.404], [2.059, 9.09, 16.834], [4.457, 0.501, 21.511], [1.398, 7.491, 19.955], [2.772, 0.415, 23.915], [5.494, 0.415, 24.112], [9.275, 0.414, 25.502], [0.244, 0.415, 24.108], [1.357, 5.666, 24.398], [6.738, 3.69, 18.119], [5.169, 2.164, 25.928], [6.61, 9.164, 24.401], [8.913, 0.318, 21.789], [5.496, 7.414, 24.111], [9.272, 3.914, 25.505], [7.978, 9.167, 25.877], [8.157, 7.311, 21.806], [2.77, 3.915, 23.917], [10.419, 5.665, 25.926], [9.656, 2.354, 11.712], [3.292, 0.077, 14.892], [1.032, 7.336, 15.244], [0.81, 2.551, 13.676], [2.745, 2.003, 17.261], [7.995, 5.112, 17.482], [6.831, 7.348, 17.296], [4.737, 8.763, 18.19], [5.842, 9.55, 20.256], [3.301, 4.471, 16.786], [1.018, 2.188, 18.964], [5.281, 5.242, 18.559], [1.117, 0.568, 15.658], [9.332, 3.563, 15.522], [10.366, 9.306, 14.745], [3.293, 3.475, 14.528], [7.1, 9.928, 16.996], [7.533, 4.767, 14.406], [9.16, 1.108, 15.928], [4.739, 0.74, 16.888], [4.761, 6.659, 16.086], [10.446, 0.087, 18.129], [3.738, 10.058, 12.366], [0.47, 3.874, 17.298], [10.303, 5.714, 18.896], [5.844, 3.057, 13.508], [8.185, 10.068, 14.19], [9.508, 7.985, 18.505], [7.661, 7.414, 14.94], [5.662, 3.063, 16.538]]}, "structure_after_r2SCAN": {"cell_angstrom": [10.5, 10.5, 31.0], "elements": "O O O O O O O O O Si O O Si Si O Si Si Si O O O O O O O Si O O O O O Si O O O O O O O O O O Si Si Si O Si O O O Si O O O Si Si O O Si Si Si O Si O Si Si O O Si O Si Si O Hf O O O O O O O Hf Hf O O O Hf Hf O Hf O O O Hf Hf O Hf O O O Hf O O O O O O Hf O O O O Hf O O Hf O Hf Hf O O O O Hf O Hf O O O O O Hf O Hf Hf O Hf Hf O Hf O Hf O O Ac O Ac O O O Ac O Ac Ac Ac O Ac Ac O O O O O Ac O O O O Ac Ac Ac O O O", "tags": "100100010010101110101101110110001101111000110010000000101110111110110000222121121221112121122211111112121211212221111122122112111222221221222122111111111111111111111111111111", "positions_angstrom": [[2.76, 3.007, 9.83], [7.977, 2.748, 6.699], [0.426, 9.484, 7.281], [5.489, 0.479, 14.146], [2.584, 2.646, 5.571], [4.185, 0.449, 6.032], [9.515, 9.741, 5.094], [2.012, 5.47, 9.913], [2.039, 4.202, 7.598], [7.746, 1.691, 7.894], [1.362, 9.006, 11.352], [6.371, 1.012, 7.437], [2.995, 1.546, 9.178], [0.568, 9.525, 5.655], [5.783, 1.802, 11.514], [5.37, 5.553, 9.46], [7.067, 6.118, 13.754], [9.56, 9.828, 8.069], [6.118, 9.933, 10.19], [1.297, 8.131, 5.157], [8.543, 6.186, 9.899], [4.597, 1.328, 9.172], [8.597, 4.931, 5.457], [9.914, 7.496, 11.612], [7.35, 1.842, 9.489], [2.976, 4.368, 10.707], [0.085, 3.268, 6.069], [5.446, 5.991, 13.444], [5.766, 7.17, 9.621], [8.351, 9.051, 7.313], [9.152, 0.88, 7.899], [5.559, 10.349, 6.69], [2.361, 4.128, 12.161], [8.117, 1.978, 13.436], [2.138, 6.81, 7.333], [2.306, 0.524, 10.219], [9.8, 9.327, 9.58], [1.08, 4.672, 14.587], [7.682, 6.498, 12.306], [9.245, 4.48, 8.041], [2.243, 1.184, 7.724], [7.773, 6.522, 7.408], [9.016, 6.14, 11.453], [4.312, 9.927, 13.728], [9.147, 3.828, 6.533], [1.614, 5.299, 5.274], [1.832, 3.588, 13.63], [8.038, 7.598, 5.072], [1.598, 0.23, 5.322], [6.657, 4.666, 8.668], [1.607, 3.85, 6.079], [4.051, 5.562, 8.591], [10.165, 6.702, 6.437], [6.602, 9.758, 5.55], [5.928, 1.098, 10.121], [1.216, 6.734, 5.998], [9.595, 4.707, 11.829], [5.028, 8.483, 14.041], [5.237, 8.744, 9.439], [2.69, 1.112, 6.154], [4.397, 6.955, 14.276], [2.905, 6.972, 13.735], [10.237, 9.024, 11.146], [3.703, 8.74, 9.996], [2.776, 9.658, 10.968], [8.066, 5.465, 8.589], [4.624, 4.781, 10.766], [9.49, 10.18, 11.989], [8.619, 6.443, 6.036], [5.19, 9.317, 7.922], [2.451, 5.576, 8.346], [8.099, 9.102, 5.701], [5.299, 3.664, 23.962], [3.83, 7.165, 25.35], [2.534, 1.918, 25.725], [6.839, 8.877, 22.104], [4.976, 8.915, 25.775], [6.545, 3.708, 20.087], [8.997, 2.094, 21.454], [7.829, 3.666, 23.772], [6.704, 7.004, 19.964], [6.416, 5.415, 24.253], [1.165, 1.918, 24.25], [0.074, 0.147, 20.787], [6.382, 2.052, 22.114], [1.338, 1.91, 22.214], [1.166, 8.917, 24.247], [5.324, 5.502, 20.344], [10.227, 1.915, 25.776], [2.603, 7.98, 18.219], [6.489, 5.451, 22.131], [2.535, 8.92, 25.722], [2.533, 5.421, 25.724], [3.829, 0.165, 25.352], [7.86, 3.638, 21.67], [5.488, 1.496, 18.929], [4.916, 2.142, 20.696], [1.118, 4.035, 19.951], [8.888, 5.324, 21.092], [1.841, 6.269, 17.389], [-0.095, 8.925, 19.582], [2.58, 7.167, 23.765], [4.098, 4.055, 21.158], [4.974, 5.414, 25.775], [1.579, 8.904, 22.168], [7.784, 5.418, 25.729], [8.193, 2.272, 18.009], [2.237, 0.216, 21.45], [0.049, 3.667, 23.963], [9.343, 8.472, 21.31], [0.05, 7.167, 23.962], [10.228, 8.916, 25.775], [9.08, 7.166, 25.355], [3.944, 7.019, 20.635], [2.856, 1.998, 20.296], [8.315, 0.328, 17.709], [7.942, -0.13, 19.816], [2.216, 7.146, 21.572], [3.828, 3.664, 25.353], [7.83, 0.166, 23.77], [2.151, 9.606, 19.572], [7.786, 1.918, 25.73], [7.831, 7.165, 23.771], [2.155, 3.617, 21.536], [1.434, 5.454, 22.161], [6.417, 1.917, 24.255], [1.848, 8.902, 16.741], [4.267, 0.278, 21.373], [1.167, 7.268, 19.829], [2.579, 0.167, 23.766], [5.301, 0.167, 23.963], [9.082, 0.165, 25.354], [0.051, 0.166, 23.959], [1.165, 5.418, 24.249], [6.551, 3.456, 17.963], [4.976, 1.915, 25.78], [6.417, 8.916, 24.252], [8.715, 0.12, 21.632], [5.303, 7.165, 23.962], [9.079, 3.666, 25.356], [7.785, 8.919, 25.728], [7.922, 7.084, 21.636], [2.577, 3.667, 23.768], [10.227, 5.417, 25.777], [9.484, 2.25, 11.674], [3.124, -0.295, 14.76], [0.995, 7.163, 15.033], [0.732, 2.371, 13.473], [2.546, 1.726, 17.112], [7.816, 4.872, 17.33], [6.581, 7.103, 17.134], [4.509, 8.484, 18.026], [5.627, 9.315, 20.064], [3.01, 4.215, 16.654], [0.825, 1.918, 18.829], [5.083, 5.005, 18.396], [0.951, 0.373, 15.481], [9.174, 3.36, 15.438], [10.2, 9.072, 14.616], [3.207, 3.159, 14.395], [6.875, 9.691, 16.962], [7.467, 4.64, 14.241], [8.962, 0.867, 15.838], [4.564, 0.468, 16.736], [4.526, 6.438, 15.811], [10.219, -0.162, 18.046], [3.722, 10.026, 12.222], [0.346, 3.645, 17.182], [10.103, 5.478, 18.724], [5.677, 2.944, 13.583], [7.997, 9.856, 14.095], [9.248, 7.762, 18.455], [7.482, 7.26, 14.824], [5.571, 2.822, 16.343]]}, "run_times": ["melt and quench of 2 cells with the learned potential PET-MAD, 64 runs (174 atoms): 2,699 to 5,147 s each on 4 vCPUs (AMD EPYC, Intel Xeon).", "r²SCAN relaxation, 128 runs (174 atoms): 419 to 4,135 s each on 16 vCPUs (AMD EPYC, Intel Xeon).", "a step, with no result as it stopped with an error, 8 runs: 7 to 9 s each on 16 vCPUs (AMD EPYC, Intel Xeon)."]}